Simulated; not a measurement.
{"formula": "NbNiSi", "space_group": "Pnma", "property": "plasma frequency and Fermi velocity", "method": {"name": "r²SCAN", "program": "The DFT code and BoltzTraP2 26.3.1", "known_error": "In our tests on 28 metals, its plasma frequencies missed the measured ones by 13% in the median and were mostly too high, most of all in the magnets Fe and FeSn, at 1.7 and 2.6 times the measured."}, "notes": ["BoltzTraP2 interpolated the bands from 1456 irreducible k-points. The sums over the Fermi surface are at 300 K, without spin–orbit coupling. The plasma frequency is Drude's, unscreened. All electrons are taken to have one mean free path λ, which isn't calculated. Correlations that make electrons heavier are left out."], "structure": {"cell": {"a": 6.214, "b": 3.669, "c": 7.049}, "sites": [["Nb", "4c", 0.0187, 0.25, 0.1761], ["Ni", "4c", 0.152, 0.25, 0.5671], ["Si", "4c", 0.2809, 0.25, 0.8832]], "relaxed_in": "r²SCAN", "starting_structure": "a calculated one from the Materials Project"}, "values": {"plasma_frequency_eV": 2.6, "rms_fermi_velocity_1e5_m_per_s": 2.34, "resistivity_times_mean_free_path_1e-16_ohm_m2": 18.3, "lowest_plasma_frequency_eV": 2.18, "highest_plasma_frequency_eV": 2.93, "resistivity_times_mean_free_path_along_best_axis_1e-16_ohm_m2": 13.9, "resistivity_times_mean_free_path_along_worst_axis_1e-16_ohm_m2": 25.4}, "ground_state": {"method": "r²SCAN", "program": "dft", "energy_above_hull_meV_per_atom": 0, "magnetic_order": "none"}, "notes_on_the_results": {"notes": ["The plasma frequency is 2.93 eV along a, 2.65 along c and 2.18 along b, with a root mean square of 2.60.", "The resistivity times λ is 13.9 × 10⁻¹⁶ Ω m² along a, 18.9 along c and 25.4 along b, with a harmonic mean of 18.3."]}, "run_times": {"this_property": ["r²SCAN single point with band energies, 8 runs (12 atoms, 280 k-points): from 8 s (bands at 224 k-points) to 61 s (bands at 728 k-points) on 16 vCPUs, summing to 2.8 min.", "BoltzTraP2, band interpolation and Boltzmann transport, 4 runs (12 atoms, 5 bands): from 3 s (90 irreducible k-points) to 12 s (1,456 irreducible k-points) on 4 vCPUs (AMD EPYC), summing to 22 s.", "Together these used 47 vCPU-minutes."]}}